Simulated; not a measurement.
{"formula": "TbInO3", "space_group": "P6_3cm", "property": "relaxed structure and ground state", "method": {"name": "r²SCAN0", "program": "our DFT code", "in_general": "The crystal is relaxed with density functional theory in our DFT code, a plane-wave PAW code, using r²SCAN0, a hybrid of r²SCAN with a quarter of exact exchange, with spin. DFT starts from a learned potential's guess (PET-MAD or PET-OMat) where that lies near the starting structure, and from the starting structure too where the guess goes far. A few collinear magnetic orders are tried wherever a moment survives, and the relaxation keeps the starting symmetry unless such an order lowers it. All this is at 0 K, for perfectly ordered crystals, without zero-point energy, spin–orbit coupling, a Hubbard U or long-range dispersion forces. Here r²SCAN relaxes each crystal first and searches its magnetic orders. r²SCAN0 then relaxes it again on a coarser k-mesh, and its energy is corrected to the usual mesh by the change that r²SCAN shows between the two. In HSE06, where we tested it, that leaves an error of about 2 meV per atom in an insulator, and up to 20 in a metal. Where both functionals give a crystal no moments and a gap of over 0.15 eV, and r²SCAN shows that the coarser mesh displaces its structure, that is corrected in the same way.", "caveats": ["Here k is in the reciprocal axes of the conventional cell. r²SCAN0 is meant for wide gaps. In our tests, those that it put under 5 eV were 0.8 eV too wide on average.", "Holding 4f in the core can leave false steps in formation energy against La and Lu, which keep it in the valence. We haven't measured them in r²SCAN0. A frozen 4f shell overstates the lanthanides' contraction. In our r²SCAN tests against measured cells, insulators' volumes were typically 2% too large with Pr or Nd and 1 to 2% too small with Dy to Tm, against 0.5% too large with Y, La or Lu.", "Tb's filled 4f level can really lie above the anions' bands, and narrow the gap greatly. Tb₂O₃'s measured optical gap is 3.8 eV (quoted by Gillen et al., arXiv:1208.0503), while in our test HSE06 gave 5.1 with that shell frozen.", "Our PAW files hold the 4f electrons of Tb in the core, as those of a trivalent ion, so its 4f moments and levels are left out unless a method treats that shell by name."]}, "notes": ["Tb is calculated as trivalent, with its 4f electrons held in the core, so their moment and levels are left out. Its PAW file is pslibrary's, regenerated by Quantum ESPRESSO 7.5's atomic code with an added f projector that was set by agreement with VASP."], "structure": {"cell": {"a": 6.277, "c": 12.213}, "sites": [["Tb", "2a", 0, 0, 0], ["Tb", "4b", "1/3", "2/3", 0.0369], ["In", "6c", 0.3334, 0, 0.271], ["O", "2a", 0, 0, 0.3014], ["O", "4b", "1/3", "2/3", 0.2445], ["O", "6c", 0.306, 0, 0.1008], ["O", "6c", 0.3618, 0, 0.4396]], "relaxed_in": "r²SCAN0", "starting_structure": "a measured one from the Crystallography Open Database", "before_relaxation": {"space_group": "P6_3cm", "cell": {"a": 6.309, "c": 12.307}, "sites": [["Tb", "2a", 0, 0, 0], ["Tb", "4b", "1/3", "2/3", 0.0321], ["In", "6c", 0.334, 0, 0.2688], ["O", "2a", 0, 0, 0.3], ["O", "4b", "1/3", "2/3", 0.246], ["O", "6c", 0.317, 0, 0.1001], ["O", "6c", 0.3654, 0, 0.4367]]}}, "values": {"volume_Å3_per_atom": 13.89, "density_g_per_cm3": 7.69, "formation_energy_eV_per_atom": -2.889, "band_gap_eV": 4.65, "least_direct_gap_eV": 4.94, "magnetic_order_without_4f_moments": "none"}, "measured": ["Measured at an unlisted temperature: a = 6.309 Å and c = 12.307 Å (Min et al., Crystals, 2023; COD 1568586). The relaxed volume is 1.8% smaller. In the measured cell, the relaxed fractional coordinates put every atom within 0.07 Å of its measured place."], "notes_on_the_results": {"notes": ["Relaxed TbInO₃: space group P6_3cm, 30 atoms in the primitive cell, 13.89 Å³ per atom, 7.69 g/cm³", "Neighbours: Tb1 and Tb2 have 7 O at 2.28 to 2.53 Å. In has 5 O at 2.07 to 2.13 Å [InO₅ trigonal bipyramid]. O1 and O2 have 3 In at 2.12 to 2.13 Å and 1 Tb at 2.43 to 2.53 Å. O3 and O4 have 1 In at 2.07 to 2.08 Å and 3 Tb at 2.28 to 2.39 Å. The shortest Tb–In distance is 3.49 Å, In–In 3.62 Å and Tb–Tb 3.62 Å.", "Formation energy: −2.889 eV per atom, from hcp Tb (space group P6_3/mmc, with weak ferromagnetic 5d moments in r²SCAN0), tetragonal In (space group I4/mmm) and O₂ molecules.", "Holding 4f in the core can leave false steps in formation energy against La and Lu, which keep it in the valence. We haven't measured them in r²SCAN0. A frozen 4f shell overstates the lanthanides' contraction. In our r²SCAN tests against measured cells, insulators' volumes were typically 2% too large with Pr or Nd and 1 to 2% too small with Dy to Tm, against 0.5% too large with Y, La or Lu. Tb's filled 4f level can really lie above the anions' bands, and narrow the gap greatly. Tb₂O₃'s measured optical gap is 3.8 eV (quoted by Gillen et al., arXiv:1208.0503), while in our test HSE06 gave 5.1 with that shell frozen.", "Magnetism: no moments. Tb's 4f moment is left out, since its 4f electrons are held in the core.", "r²SCAN had relaxed the crystal to 14.12 Å³ per atom.", "Band gap (r²SCAN0): 4.65 eV, indirect, from a point near k = (0.38, 0, 0) to Γ. The least direct gap is 4.94 eV, at Γ. On this structure r²SCAN's gap is 2.70 eV, and its least direct gap is 2.91 eV. Here k is in the reciprocal axes of the conventional cell. r²SCAN0 is meant for wide gaps. In our tests, those that it put under 5 eV were 0.8 eV too wide on average."]}, "run_times": {"this_calculation": ["The learned potential PET-OMat, first guess at the structure, which DFT may not use (30 atoms): 9 s on 4 vCPUs (AMD EPYC).", "Our DFT code, r²SCAN single point, 4 runs (30 atoms): from 11 s (18 k-points) to 27 s (108 k-points) on 4 vCPUs (AMD EPYC), summing to 83 s.", "Our DFT code, r²SCAN relaxation (30 atoms, 32 k-points, 5 steps): 8 s on 16 vCPUs (AMD EPYC).", "Our DFT code, r²SCAN0 relaxation (30 atoms, 18 k-points, 6 steps): 5.8 min on 16 vCPUs (AMD EPYC).", "Our DFT code, r²SCAN single point with band energies (30 atoms, 32 k-points, bands at 40 k-points): 24 s on 16 vCPUs (AMD EPYC).", "Our DFT code, r²SCAN single point with band energies (30 atoms, 32 k-points, bands at 13 k-points): 21 s on 4 vCPUs (AMD EPYC).", "Our DFT code, r²SCAN0 single point with band energies (30 atoms, 32 k-points, bands at 1 k-point): 2.5 min on 16 vCPUs (AMD EPYC).", "Together these used 2.5 vCPU-hours."]}}